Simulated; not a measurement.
{"formula": "CsTlCl4", "space_group": "P2_1/c", "property": "Bader charges", "method": {"name": "r²SCAN+rVV10, with Bader's analysis of the density", "program": "our DFT code", "known_error": "In our tests on over 100 crystals, our DFT code's and VASP's mean charges of an element differed by 0.01 e in the median, and by about 0.3 e at most, in perchlorates, where our DFT code's match a calculation with all the electrons."}, "notes": ["Sites are numbered by element in the order of the structure's list, and are given only where an element's atoms differ by 0.05 e or more.", "A Bader charge is not an oxidation state: in a salt it's usually smaller, and in an alloy it also counts how the atoms share the space.", "Our own script averages the atoms' charges, and gives any maximum of the density on a bond between two like atoms of a non-metal or metalloid to those atoms.", "The values leave out spin–orbit coupling.", "The remaining notes are on the crystal's structure and ground state.", "The gap of a halide in r²SCAN+rVV10 is typically 25 to 35% too narrow, by our tests."], "caution": "The crystal's structure or ground state is in some doubt; see the notes after the results.", "structure": {"cell": {"a": 9.014, "b": 9.724, "c": 11.975, "beta": 129.2}, "sites": [["Cs", "4e", 0.2263, 0.1542, 0.2941], ["Tl", "4e", 0.2434, 0.7076, 0.1693], ["Cl", "4e", -0.0451, 0.6511, 0.5659], ["Cl", "4e", 0.2288, 0.5212, 0.2951], ["Cl", "4e", 0.2415, 0.6569, -0.0327], ["Cl", "4e", 0.4848, 0.1354, 0.6786]], "relaxed_in": "r²SCAN+rVV10", "starting_structure": "a calculated one from the Alexandria database"}, "values": {"mean_charges_e": {"Cs": 0.89, "Tl": 1.32, "Cl": -0.55}, "charges_of_unlike_sites_e": {"Cl1": -0.58, "Cl2": -0.51, "Cl3": -0.56, "Cl4": -0.56}, "mean_basin_volumes_Å3": {"Cs": 37.9, "Tl": 21.9, "Cl": 33.8}}, "ground_state": {"method": "r²SCAN+rVV10", "program": "our DFT code", "energy_above_hull_meV_per_atom": 46, "magnetic_order": "none"}, "notes_on_the_results": {"notes": ["The basins leave out 4% of the cell, where the density is under 0.001 electrons per bohr³.", "The remaining notes are on the crystal's structure and ground state.", "The crystal's relaxation moved far from the starting structure.", "Another structure of this formula, one built by analogy with a form of CsTlBr₄, in space group P2_12_12_1, lies 16 meV per atom below the crystal."]}, "run_times": {"this_property": ["Our DFT code, r²SCAN+rVV10 single point with Bader charges (24 atoms, 48 k-points): 28 s on 16 vCPUs (Intel Xeon)."]}}